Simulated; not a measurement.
{"formula": "Ti3TaN", "space_group": "Pm-3m", "property": "electric field gradients and quadrupole couplings", "method": {"name": "r²SCAN", "program": "dft", "known_error": "In our tests on 74 crystals, 83 quadrupole couplings of various elements lay typically 10% from the measured ones, and within 25% four times in five, though small ones can be far off."}, "notes": ["The gradients are for atoms at rest. Vzz is the tensor's principal value of largest size. A coupling is the size of eQVzz/h, for the isotope's tabulated quadrupole moment Q (Stone, IAEA, INDC(NDS)-0833, 2021).", "Spin–orbit coupling is left out, which can move the gradients at and beside Ta. In our tests it moved some heavy elements' by next to nothing, and Bi's in Bi₂Se₃ by over half."], "values": {"sites": {"Ti": {"Vzz_1e21_V_per_m2": -5.92, "asymmetry": 0.0, "Vzz_axis": "along ⟨100⟩ (towards a neighbouring N)", "isotope": "49Ti", "quadrupole_coupling_size_MHz": 35.4, "highest_NQR_line_MHz": 7.58}, "Ta": {"Vzz_1e21_V_per_m2": 0.0}, "N": {"Vzz_1e21_V_per_m2": 0.0}}}, "structure": {"cell": {"a": 4.164}, "sites": [["Ti", "3c", 0, 0.5, 0.5], ["Ta", "1a", 0, 0, 0], ["N", "1b", 0.5, 0.5, 0.5]], "relaxed_in": "r²SCAN", "starting_structure": "a calculated one from the Open Quantum Materials Database"}, "ground_state": {"method": "r²SCAN", "program": "dft", "energy_above_hull_meV_per_atom": 77, "magnetic_order": "none"}, "notes_on_the_results": {"notes": ["Among the atoms of Ti, Vzz lies along 3 different directions."]}, "run_times": {"this_property": ["r²SCAN single point with electric field gradients, 2 runs (5 atoms): 7 s (2,916 k-points) and 12 s (5,488 k-points) on 4 vCPUs (AMD EPYC)."]}}